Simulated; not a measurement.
{"formula": "Ti4Mo", "space_group": "I4/m", "property": "magnetic moments under pressure", "method": {"name": "r²SCAN, from cells of slightly less and more volume with the shape and atoms relaxed, at 0 K", "program": "dft", "known_error": "In our tests of r²SCAN on three strongly magnetic metals, the net moment's fall with pressure was within 12% of the measured one in two of them, but three times too small in YFe₂, and in 29 crystals whose d ln m/d ln V was 1 or more, another meta-GGA found no magnetic order in half, and typically differed by a factor of two in the rest."}, "caution": "The crystal's structure or ground state is in some doubt; see the notes after the results.", "structure": {"cell": {"a": 7.244, "c": 3.211}, "sites": [["Ti", "8h", 0.2201, 0.4096, 0], ["Mo", "2a", 0, 0, 0]], "relaxed_in": "r²SCAN", "starting_structure": "a calculated one from the Alexandria database"}, "values": {"log_moment_slope_with_log_volume": 5.22, "hydrostatic_bulk_modulus_GPa": 120}, "ground_state": {"method": "r²SCAN", "program": "dft", "energy_above_hull_meV_per_atom": 28, "magnetic_order": "antiferromagnetic", "kind_of_order_is_decided_in_this_method": false}, "notes_on_the_results": {"notes": ["With 2% less and more volume (steps of 0.02 in ln V), and the shape and atoms relaxed, in the same magnetic order, the pressure changes by +2.50 and −2.32 GPa, which is a bulk modulus of 120 GPa. Each 1% of volume changes a by 0.36% and c by 0.29%.", "The integral of the spin density's size, which is 0.35 μB per atom, changes by −10.38% when squeezed and by +10.49% when stretched, so d ln m/d ln V is 5.22.", "The remaining notes are on the crystal's structure and ground state.", "The magnetic order is undecided, since the lowest states are too close to rank with confidence. DFT often gives a metal weak moments that the real one lacks, so this one's may not be real.", "In its magnetic order, a distortion strains the crystal by up to 0.5% and shifts atoms by up to 0.01 Å, which is averaged out in the structure that is given."]}, "run_times": {"this_property": ["r²SCAN relaxation in a fixed cell, 9 runs (10 atoms, 567 k-points, spin-polarised): from 1.8 min (1 step) to 3.7 min (4 steps) on 16 vCPUs, summing to 22 min."]}}